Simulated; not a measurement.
{"property": "core-level binding energies and their shifts (XPS)", "surface": "Ru(0001), with a quarter layer of O in hcp hollows (2×2)", "species": "HfCp2Me2 (bis(cyclopentadienyl)dimethylhafnium), adsorbed whole. 1 of its C is bonded to 1 Ru of the surface. Within the adsorbate 1 Hf–H bond formed.", "structure_from": "r²SCAN+rVV10 in our DFT code relaxed it, after a search with a learned potential. It's the lowest structure found in which the adsorbate stays whole, but the search also met a lower product of a reaction. In that functional it lies at -1.74 eV from the clean slab and the free adsorbate.", "series": ["Core levels after adsorption of compounds of Hf on Ru(0001), with a quarter layer of O in hcp hollows (2×2), changing the ligands", "Core levels after adsorption of HfCp2Me2 on metals with adsorbed O, changing the metal, with its usual cover of O", "Core levels after adsorption of HfCp2Me2 on the metals, nitrides and oxides that meet in selective deposition, changing the surface", "Core levels after adsorption of HfCp2Me2 on Ru(0001), changing how the surface is ended"], "slab": "The slab was cut from the bulk crystal, with 4 atomic layers. The lowest 2 are held at the bulk's places. Here its cell has 64 Ru, 4 O, Hf, 12 C and 16 H in all, on 1.01 nm², which makes 0.99 of the added species per nm².", "definition": "A binding energy is the energy that takes one electron out of that atom's core shell, with the other electrons relaxed and the nuclei held, as in the main line of an X-ray photoelectron spectrum (XPS). It counts from the Fermi level. For a shift from a gas, the clean face's work function is added. A shift is this line less the other, so that a positive one is a higher binding energy. Its initial-state part is the change in the depth of the shell's Kohn–Sham level without a hole, and its final-state part is the rest, which is negative where the hole is better screened. Satellites, multiplets and vibrations are left out.", "method": "Plane-wave PAW DFT in VASP 6.6.1, in r²SCAN, RPBE and PBEsol, all on that one structure, with a cutoff of 450 eV, real-space projectors, Gaussian smearing of 0.15 eV, a shifted 3×3 mesh, and the Coulomb kernel cut off across the vacuum. The PAW files are Ru, O, Hf_sv_GW, C and H. Each energy is the difference of two self-consistent total energies, with and without the hole (ΔSCF). The hole is spherical and has no spin, and the rest of the core is frozen. The runs have no spin. The electron goes to the Fermi level. Our own classical correction, for a charge and its mirror image with the calculated dipole, takes out the repulsion of the hole's periodic images. Charges are Bader's, from critic2, and count the hole's own. They're only a rough guide to a shift, since a hole makes its atom's basin swell, and the border between two atoms of one element moves easily. So a species' gain of Bader electrons overstates what the hole draws from the slab, most of all where its atom is bonded to the surface. A bond here is a distance within about 0.4 Å of the sum of two covalent radii.", "scale": "The calculation gives only differences, so each functional is made to match one measured line of each element, which no shift depends on: Hf 4f7/2 at 14.2 eV from the Fermi level in hafnium (as given by the X-Ray Data Booklet); C 1s at 290.84 eV in CH4 gas (as given by Wang and Chong, 2025); Ru 3d5/2 at 280 eV from the Fermi level in ruthenium (as given by the X-Ray Data Booklet).", "known_errors": "Our lab check was on faces of metals, clean and with atoms or small molecules. r²SCAN missed 19 measured shifts of the substrate's own top atoms by 0.07 eV on average, or 20% of their mean size (RPBE by 0.06 eV and PBEsol by 0.06 eV), and by 0.1 at most, and had the right sign in 15 of the 15 of 0.2 eV or more. It missed 34 binding energies by 0.20 eV on average, or 0.05% (RPBE by 0.26 eV and PBEsol by 0.27 eV), and by 0.7 at most. In a change of those from one species or surface to another it missed by 0.29 eV, or 23% of the changes' mean size. That met our own marks. It had no case like this one, with such a species on this sort of substrate, so these values' errors may be larger. A transition metal's own line in a compound is less sure: r²SCAN missed 6 measured shifts of Ti, Cr, Fe and Co between gases by 0.45 eV on average, or 18% (HSE06 by 0.30 eV). The scale of Hf is set in a metallic crystal, and carries over to other materials less well. On such scales r²SCAN's binding energies of gases were off from measurements by -0.1 to +0.1 eV for Sn, -1.2 to -0.3 eV for Ti, -1.1 to -0.3 eV for Cr, +0.3 to +0.4 eV for Fe and +0.2 to +0.9 eV for Co (at most 0.3%), and no other element was tested. A distance between such a line and another element's has that error too, and shifts between like compounds should be surer. On the molecules by which we chose the PAW files, r²SCAN's shifts differed on average from those of all-electron PySCF, whose whole core relaxes, by 0.04 eV for Hf (2%; 3 molecules; 0.25 eV in the final-state part alone), 0.05 eV for C (1%; 10 molecules; 0.03 eV in the final-state part alone) and 0.34 eV for Ru (5%; 3 molecules; 0.07 eV in the final-state part alone). In tests on Al, Cu or Ru, a line moved by 0.02 eV on average and 0.07 at most with the holes twice as far apart, at the same coverage (6 holes, in PBEsol); by 0.01 eV on average and 0.02 at most with a finer k-mesh (6 holes, in PBEsol); by 0.04 eV on average and 0.14 at most with a cutoff of 600 eV and exact projectors (6 holes, in r²SCAN). At the top of a tall species the holes' distance moved one by 0.11 eV. No thicker slab of a metal was tested. No shift of a surface species from a free molecule was checked against measurements, and such a one also has the error of the face's vacuum level. The lines are for this coverage, and include the field of the species in the other cells. In three PBEsol tests outside metals, a quarter of the coverage moved a line by 0.14 to 0.37 eV, or 14 to 27% of the species' change to the vacuum level. A line also depends on its structure: bonds 0.02 Å shorter moved one molecule's Hf 4f by 0.22 eV.", "substrate": {"about": "Its own lines are of a hole in a supercell of 96 atoms of the bulk crystal, at the slab's calculated lattice. The scales' crystals have lattices of their own, so even a pure metal's line can differ a little from the one that sets its scale.", "binding_energy_eV": {"Ru 3d5/2": {"r²SCAN": 279.99, "RPBE": 280.0, "PBEsol": 279.99}}, "clean_face's_work_function_eV": {"r²SCAN": 5.21, "RPBE": 5.02, "PBEsol": 5.3}, "work_function_with_the_species_in_r²SCAN_eV": 3.42}, "lines": [{"line": "Hf 4f7/2", "atom": "Hf1", "which_is": "Hf in HfCp2Me2, bonded to H and 12 C", "atoms_like_it_with_itself": 1, "bond_lengths_ang": {"H": [2.23], "C": "2.24 to 2.53"}, "height_over_the_clean_face's_outermost_heavy_atom_ang": 3.3, "binding_energy_eV": {"r²SCAN": 15.96, "RPBE": 15.81, "PBEsol": 15.66}, "shifts": [{"from": "free HfCp2Me2's Hf bonded to 12 C", "eV": {"r²SCAN": 0.21, "RPBE": 0.05, "PBEsol": 0.17}, "initial-state_part_in_r²SCAN_eV": 2.21, "final-state_part_in_r²SCAN_eV": -2.0}], "in_r²SCAN": {"bader_charge_without_and_with_the_hole_e": [2.11, 1.85], "species'_gain_of_bader_electrons_with_the_hole": 0.85, "correction_for_the_hole's_images_already_included_eV": -0.03}}, {"line": "C 1s", "atom": "C2", "which_is": "C in HfCp2Me2, bonded to 3 H and Hf, and to Ru of the surface", "atoms_like_it_with_itself": 1, "bond_lengths_ang": {"H": [1.09, 1.09, 1.11], "Hf": [2.35], "surface Ru": [2.15]}, "height_over_the_clean_face's_outermost_heavy_atom_ang": 1.0, "binding_energy_eV": {"r²SCAN": 283.95, "RPBE": 284.04, "PBEsol": 284.04}, "shifts": [{"from": "free HfCp2Me2's C bonded to 3 H and Hf", "eV": {"r²SCAN": 0.74, "RPBE": 0.65, "PBEsol": 0.78}, "initial-state_part_in_r²SCAN_eV": 3.04, "final-state_part_in_r²SCAN_eV": -2.3}], "in_r²SCAN": {"bader_charge_without_and_with_the_hole_e": [-0.47, -1.29], "species'_gain_of_bader_electrons_with_the_hole": 0.59, "correction_for_the_hole's_images_already_included_eV": -0.03}}, {"line": "C 1s", "atom": "C3", "which_is": "C in HfCp2Me2, bonded to H, 2 C and Hf", "atoms_like_it_with_itself": 10, "bond_lengths_ang": {"H": [1.08], "C": [1.41, 1.42], "Hf": [2.48]}, "height_over_the_clean_face's_outermost_heavy_atom_ang": 3.7, "doubt": "With a hole in every cell the work function is under 2 eV, so the species probably draws too many electrons. In one such test, putting the holes twice as far apart cut those by 30%, and the line by 0.11 eV.", "binding_energy_eV": {"r²SCAN": 285.31, "RPBE": 285.29, "PBEsol": 285.28}, "shifts": [{"from": "free HfCp2Me2's C bonded to H, 2 C and Hf", "eV": {"r²SCAN": 0.38, "RPBE": 0.26, "PBEsol": 0.35}, "initial-state_part_in_r²SCAN_eV": 1.69, "final-state_part_in_r²SCAN_eV": -1.31}], "in_r²SCAN": {"bader_charge_without_and_with_the_hole_e": [-0.25, -1.3], "species'_gain_of_bader_electrons_with_the_hole": 0.64, "range_of_the_like_atoms'_initial-state_shifts_from_this_one_eV": [-0.15, 0.07], "correction_for_the_hole's_images_already_included_eV": -0.11}}, {"line": "C 1s", "atom": "C4", "which_is": "C in HfCp2Me2, bonded to 3 H and Hf", "atoms_like_it_with_itself": 1, "bond_lengths_ang": {"H": [1.1, 1.1, 1.1], "Hf": [2.24]}, "height_over_the_clean_face's_outermost_heavy_atom_ang": 3.8, "doubt": "With a hole in every cell the work function is under 2 eV, so the species probably draws too many electrons. In one such test, putting the holes twice as far apart cut those by 30%, and the line by 0.11 eV.", "binding_energy_eV": {"r²SCAN": 283.69, "RPBE": 283.76, "PBEsol": 283.69}, "shifts": [{"from": "free HfCp2Me2's C bonded to 3 H and Hf", "eV": {"r²SCAN": 0.47, "RPBE": 0.38, "PBEsol": 0.43}, "initial-state_part_in_r²SCAN_eV": 1.73, "final-state_part_in_r²SCAN_eV": -1.26}], "in_r²SCAN": {"bader_charge_without_and_with_the_hole_e": [-0.44, -1.22], "species'_gain_of_bader_electrons_with_the_hole": 0.6, "correction_for_the_hole's_images_already_included_eV": -0.15}}, {"line": "Ru 3d5/2", "atom": "Ru5", "which_is": "surface Ru bonded to 9 Ru, and to C of the species", "atoms_like_it_with_itself": 1, "bond_lengths_ang": {"Ru": "2.58 to 2.71", "species C": [2.15]}, "height_over_the_clean_face's_outermost_heavy_atom_ang": -1.2, "binding_energy_eV": {"r²SCAN": 279.68, "RPBE": 279.7, "PBEsol": 279.71}, "shifts": [{"from": "the substrate's own line", "eV": {"r²SCAN": -0.32, "RPBE": -0.29, "PBEsol": -0.28}, "initial-state_part_in_r²SCAN_eV": -0.32, "final-state_part_in_r²SCAN_eV": 0.0}], "in_r²SCAN": {"bader_charge_without_and_with_the_hole_e": [0.12, -0.21], "correction_for_the_hole's_images_already_included_eV": 0.0}}], "agreement_of_the_functionals": {"shifts_whose_sign_they_agree_on": 4, "shifts_whose_sign_they_disagree_on": 0, "other_shifts_within_0.1_eV_of_zero_in_one_or_more": 1, "their_mean_span": "0.11 eV, or 26% of the shifts' mean size"}, "clean_face's_top_atoms'_binding_energies_in_r²SCAN_eV": ["Ru bonded to O and 9 Ru, 1.1 Å deep: 280.10", "Ru bonded to 9 Ru, 1.2 Å deep: 279.49", "Ru bonded to 12 Ru, 3.2 Å deep: 280.20"], "structure": {"about": "In Å, with z along the outward normal. The atoms with lines are numbered, and the rest of the species and the slab's nearest atoms follow.", "cell_ang": [[10.788, 0.0, 0.0], [-5.394, 9.343, 0.0], [0.0, 0.0, 24.0]], "atoms": ["Hf1 0.00 0.00 0.00", "C2 0.38 0.26 -2.30", "C3 -2.36 0.61 0.44", "C4 1.95 0.98 0.51", "Ru5 0.37 0.25 -4.46", "C -0.95 2.34 -0.02", "C -1.95 1.51 -0.56", "C -1.63 0.89 1.62", "C -0.75 1.97 1.34", "H -0.41 3.11 -0.55", "H -2.31 1.54 -1.58", "H -3.12 -0.15 0.32", "H -1.73 0.39 2.57", "H -0.05 2.41 2.02", "C 0.12 -1.82 1.65", "C -0.90 -2.20 0.74", "C -0.29 -2.45 -0.51", "C 1.11 -2.24 -0.37", "C 1.36 -1.87 0.97", "H -0.02 -1.58 2.70", "H -1.95 -2.28 0.95", "H -0.79 -2.74 -1.42", "H 1.84 -2.35 -1.15", "H 2.32 -1.63 1.39", "H 1.96 2.01 0.15", "H 2.77 0.45 0.02", "H 2.18 1.01 1.58", "H -0.58 -0.28 -2.13", "H 1.28 -0.31 -2.03", "H 0.38 1.31 -2.03", "O -2.32 -1.31 -3.23", "O 0.37 3.36 -3.24", "O 3.06 -1.31 -3.25", "Ru 0.37 -1.34 -6.49", "Ru -1.00 1.04 -6.50", "Ru 1.74 1.04 -6.49", "Ru -0.91 -2.14 -4.41", "Ru -2.34 0.33 -4.41", "Ru -1.06 2.55 -4.41", "Ru 1.65 -2.14 -4.41", "Ru 1.81 2.55 -4.40", "Ru 3.08 0.34 -4.40", "Ru -3.59 2.54 -4.39", "Ru 0.37 -4.33 -4.39"]}, "run_times": ["the ground state of a slab in VASP, in PBEsol and then RPBE and then r²SCAN (97 atoms): 2,833 s on 16 vCPUs (AMD EPYC).", "a core hole of a slab in VASP, in PBEsol and then RPBE and then r²SCAN, 5 runs (97 atoms): 2,003 to 3,281 s each on 16 vCPUs (AMD EPYC, Intel Xeon)."]}